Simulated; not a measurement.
{"formula": "TlGd(PO4)2", "space_group": "I-4m2", "property": "Mössbauer parameters", "of": {"nucleus": "155Gd"}, "method": {"name": "r²SCAN", "program": "dft", "known_error": "In our tests its isomer shifts missed 17 measured ones by 0.02 mm/s on average, of a range of 0.7."}, "notes": ["The parameters are for atoms at rest. Velocities are for the γ ray of 86.5 keV. The coupling is eQVzz, for the ground level's tabulated quadrupole moment Q of +1270 mb (Stone, IAEA, INDC(NDS)-0833, 2021).", "The isomer shift is against a source in SmPd₃, from the density at the nucleus by a straight line that is fitted to the measured shifts of 17 sites. Thirteen of those sites are in closely related silicides, and none is in an oxide. In our tests on three metals, Vzz was 0.4 to 1.6 times the measured one.", "Spin–orbit coupling is left out, which can move the gradients at and beside Tl and Gd. In our tests it moved some heavy elements' by next to nothing, and Bi's in Bi₂Se₃ by over half.", "The gradients are those of the magnetic state, whose order, uneven filling of the orbitals or slight distortion can give a site a gradient or an asymmetry that the structure's symmetry forbids.", "The remaining notes are on the crystal's structure and ground state.", "The gap in r²SCAN is typically 20 to 30% too narrow, by our tests.", "r²SCAN can choose the wrong magnetic order, or give one to a crystal that really has none."], "caution": "The crystal's structure or ground state is in some doubt; see the notes after the results.", "values": {"sites": {"Gd": {"isomer_shift_mm_per_s": 0.58, "quadrupole_coupling_mm_per_s": -4.3, "Vzz_1e21_V_per_m2": -9.76, "asymmetry": 0, "Vzz_axis": "along c"}}}, "structure": {"cell": {"a": 6.972, "c": 6.039}, "sites": [["Tl", "2a", 0, 0, 0], ["Gd", "2c", 0, 0.5, 0.25], ["P", "2b", 0, 0, 0.5], ["P", "2d", 0, 0.5, 0.75], ["O", "8i", 0.1727, 0, 0.6607], ["O", "8i", 0.3274, 0, 0.0899]], "relaxed_in": "r²SCAN", "starting_structure": "a calculated one, made by putting other elements into a structure from the Materials Project or the Crystallography Open Database and relaxing it with the learned potential PET-OMat"}, "ground_state": {"method": "r²SCAN", "program": "dft", "energy_above_hull_meV_per_atom": 26, "magnetic_order": "ferromagnetic", "kind_of_order_is_decided_in_this_method": false}, "notes_on_the_results": {"notes": ["No hyperfine field is given, since in our tests at Eu and Gd its contact part was 3 to 8 times the whole measured field.", "The remaining notes are on the crystal's structure and ground state.", "The magnetic order is undecided, since the lowest states are too close to rank with confidence."]}, "run_times": {"this_property": ["r²SCAN single point with electric field gradients (12 atoms, 256 k-points, spin-polarised): 43 s on 4 vCPUs (AMD EPYC)."]}}